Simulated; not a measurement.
{"formula": "HgCl2", "space_group": "Pnma", "property": "the band gap in LAK, TASK, mTASK or HLE17, semilocal stand-ins for a hybrid", "method": {"name": "a meta-GGA made for gaps, starting from the crystal as relaxed in r²SCAN+rVV10", "program": "VASP 6.6.1", "settings": {"functional": "HLE17"}, "run_in": "HLE17", "in_general": "Each meta-GGA is self-consistent on the ground state's structure and magnetic order, without spin–orbit coupling. Against measured gaps, our mean signed errors for s–p semiconductors and for insulators over 4.5 eV were: TASK +0.1 and −0.5 eV, mTASK +0.4 and +0.5, LAK −0.2 and −2.4, HLE17 −0.3 and −1.7, and r²SCAN −0.6 and −2.5. All were low for oxides with empty d shells, and TASK averaged −0.7 in oxides and fluorides. VASP gives the levels, and our own scripts find the band edges. Any check in GPAW calls Libxc through a wrapper of our own for LAK and HLE17, and makes some of its PAW files afresh.", "caveats": ["HLE17's authors scaled its exchange and correlation empirically, partly to match semiconductors' measured band gaps, and this crystal may have been among those used."]}, "values": {"band_gap_in_HLE17_in_eV": 3.4, "excess_of_the_least_direct_gap_over_the_band_gap_in_HLE17_in_eV": 0}, "structure": {"cell": {"a": 12.642, "b": 5.863, "c": 4.269}, "sites": [["Hg", "4c", 0.1249, 0.25, 0.0462], ["Cl", "4c", 0.2676, 0.25, 0.3831], ["Cl", "4c", 0.4833, 0.25, 0.7941]], "relaxed_in": "r²SCAN+rVV10", "starting_structure": "a measured one from the Crystallography Open Database"}, "notes_on_the_results": {"notes": ["Band gap in HLE17, by VASP, on the structure that r²SCAN+rVV10 gave: 3.40 eV, direct, at Γ.", "Band gap in r²SCAN+rVV10 itself, by our DFT code in the ground state: 3.16 eV, direct, at Γ."]}, "run_times": {"this_calculation": ["VASP, HLE17 ground state and band-edge search (12 atoms, 32 k-points): 5.4 min on 16 vCPUs (AMD EPYC)."]}}